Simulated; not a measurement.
{"series": "Guests in place of Zr at 1.1 and 4.6 Å in ZrSi₂(021)", "what_changes": "the guest", "about": "These values are gathered from the members' own records, and the series may have further members that aren't given here. A pair of members is compared in the methods that have both. The methods disagree on it if two put it in opposite orders, each by more than any stated margin, and it's otherwise too close to tell if one is within that margin. Signs are counted likewise. A percentage is null where the mean size is within the margin. Agreement between methods doesn't show that they're right.", "quantities": [{"quantity": "the formation energy at the inner site, in eV", "methods_and_checks": ["Plane-wave PAW DFT in VASP 6.6.1, with its usual datasets at 450 eV. rev-vdW-DF2 made the structures, from the proposals of the learned potential PET-MAD. RPBE, BEEF-vdW and r²SCAN+rVV10 are single points on those, with all lengths scaled to each one's own lattice. The face is an ideal one, in a small cell with no other defect, and energies are electronic unless they say otherwise. The outer site is that element's outermost, and the inner one the deepest that was calculated on the same sublattice, each with its depth under the face's outermost atoms. B, C, N, O, P, S, the halogens, Ga, As, In and Sb are counted from their hydrides less H2, H from H2, Mn from its free atom, and the rest from their solids. Our check against measurements, mostly quoted ones, had only lone atoms in pure metals, with no halogen and only two on a lattice site. It added the interstitials' zero-point energies. For the deepest H's energy against the enthalpy of solution in the bulk, in 14 cases (H), rev-vdW-DF2 was off by a mean 0.11 eV (24% of their mean size), and by 21% in the changes between them, which met our mark. The first figure is 42% in RPBE, 52% in BEEF-vdW and 23% in r²SCAN+rVV10. For the face's state against the deepest, beside the enthalpy of segregation, in 15 cases (C, S, Si and H), rev-vdW-DF2 was off by a mean 0.29 eV (23% of their mean size), and by 56% in the changes between them, which missed our mark. The first figure is 25% in RPBE, 25% in BEEF-vdW and 30% in r²SCAN+rVV10. Those on a lattice site were off by 0.70 eV (50%) and 0.75 eV (79%), against measurements that we had marked beforehand as weak."], "members": [{"member": "H", "note": "At 1.1 Å the guest lies 1.8 Å off the site, at the side of the vacancy, whose own cost these energies include. At 4.6 Å the guest lies 1.9 Å off the site, at the side of the vacancy, whose own cost these energies include. The state at 1.1 Å isn't the lowest that was found. A structure with the guest over 2.4 Å from the site lies 0.90 eV lower, in rev-vdW-DF2 on the structures' mesh, and such structures weren't sought for themselves.", "rev-vdW-DF2": 4.47, "RPBE": 4.45, "BEEF-vdW": 4.65, "r²SCAN+rVV10": 4.75}, {"member": "B", "note": "At 1.1 Å the guest lies 2.1 Å off the site, beside or over the vacancy, rather than in it. At 4.6 Å the guest lies 1.2 Å off the site, beside or over the vacancy, rather than in it. The state at 1.1 Å isn't the lowest that was found. A structure with one of the film's atoms moved by over 1.5 Å lies 1.50 eV lower, in rev-vdW-DF2 on the structures' mesh, and such structures weren't sought for themselves. The state at 4.3 Å isn't the lowest that was found. A structure with one of the film's atoms moved by over 1.5 Å lies 0.12 eV lower, in rev-vdW-DF2 on the structures' mesh, and such structures weren't sought for themselves. The state at 4.6 Å has one of the film's atoms 1.3 Å off its site, so its energy includes that rearrangement. The state at 4.6 Å isn't the lowest that was found. A structure with the guest over 2.4 Å from the site lies 0.49 eV lower, in rev-vdW-DF2 on the structures' mesh, and such structures weren't sought for themselves.", "rev-vdW-DF2": 4.46, "RPBE": 4.53, "BEEF-vdW": 4.63, "r²SCAN+rVV10": 4.84}, {"member": "C", "note": "At 1.1 Å the guest lies 2.3 Å off the site, beside or over the vacancy, rather than in it. At 4.6 Å the guest lies 1.9 Å off the site, beside or over the vacancy, rather than in it. The state at 1.1 Å isn't the lowest that was found. A structure with one of the film's atoms moved by over 1.5 Å lies 0.52 eV lower, in rev-vdW-DF2 on the structures' mesh, and such structures weren't sought for themselves.", "rev-vdW-DF2": 6.39, "RPBE": 6.65, "BEEF-vdW": 6.53, "r²SCAN+rVV10": 6.86}, {"member": "N", "note": "At 1.1 Å the guest lies 2.4 Å off the site, beside or over the vacancy, rather than in it. At 4.6 Å the guest lies 1.8 Å off the site, beside or over the vacancy, rather than in it. The state at 1.1 Å isn't the lowest that was found. A structure with one of the film's atoms moved by over 1.5 Å lies 0.33 eV lower, in rev-vdW-DF2 on the structures' mesh, and such structures weren't sought for themselves.", "rev-vdW-DF2": 4.42, "RPBE": 4.77, "BEEF-vdW": 4.63, "r²SCAN+rVV10": 4.75}, {"member": "O", "note": "At 1.1 Å the guest lies 1.7 Å off the site, beside or over the vacancy, rather than in it. At 4.6 Å the guest lies 1.6 Å off the site, beside or over the vacancy, rather than in it. The state at 1.1 Å isn't the lowest that was found. A structure with the guest over 2.4 Å from the site lies 1.00 eV lower, in rev-vdW-DF2 on the structures' mesh, and such structures weren't sought for themselves.", "rev-vdW-DF2": 4.12, "RPBE": 4.48, "BEEF-vdW": 4.35, "r²SCAN+rVV10": 4.43}, {"member": "F", "note": "At 1.1 Å the guest lies 1.6 Å off the site, beside or over the vacancy, rather than in it. At 4.6 Å the guest lies 1.2 Å off the site, beside or over the vacancy, rather than in it. The state at 1.1 Å isn't the lowest that was found. A structure with the guest over 2.4 Å from the site lies 2.23 eV lower, in rev-vdW-DF2 on the structures' mesh, and such structures weren't sought for themselves.", "rev-vdW-DF2": 4.52, "RPBE": 4.77, "BEEF-vdW": 4.69, "r²SCAN+rVV10": 4.82}, {"member": "Mg", "rev-vdW-DF2": 3.03, "RPBE": 2.98, "BEEF-vdW": 3.09, "r²SCAN+rVV10": 3.22}, {"member": "Al", "note": "The state at 4.6 Å isn't the lowest that was found. A structure with one of the film's atoms moved by over 1.5 Å lies 0.14 eV lower, in rev-vdW-DF2 on the structures' mesh, and such structures weren't sought for themselves.", "rev-vdW-DF2": 3.82, "RPBE": 3.72, "BEEF-vdW": 3.83, "r²SCAN+rVV10": 4.12}, {"member": "Si", "note": "The state at 4.6 Å isn't the lowest that was found. A structure with one of the film's atoms moved by over 1.5 Å lies 0.65 eV lower, in rev-vdW-DF2 on the structures' mesh, and such structures weren't sought for themselves.", "rev-vdW-DF2": 4.6, "RPBE": 4.51, "BEEF-vdW": 4.69, "r²SCAN+rVV10": 5.09}, {"member": "P", "note": "At 1.1 Å the guest lies 1.0 Å off the site, beside or over the vacancy, rather than in it. At 4.6 Å the guest lies 0.8 Å off the site, beside or over the vacancy, rather than in it. The state at 1.1 Å has a whole plane of the film shifted sideways by 0.3 Å, so its energy may depend on the slab's size. The state at 1.1 Å isn't the lowest that was found. A structure with one of the film's atoms moved by over 1.5 Å lies 0.59 eV lower, in rev-vdW-DF2 on the structures' mesh, and such structures weren't sought for themselves. The state at 4.6 Å isn't the lowest that was found. A structure with one of the film's atoms moved by over 1.5 Å lies 0.27 eV lower, in rev-vdW-DF2 on the structures' mesh, and such structures weren't sought for themselves.", "rev-vdW-DF2": 3.73, "RPBE": 4.12, "BEEF-vdW": 3.96, "r²SCAN+rVV10": 4.28}, {"member": "S", "note": "At 1.1 Å the guest lies 2.3 Å off the site, beside or over the vacancy, rather than in it. At 4.6 Å the guest lies 1.0 Å off the site, beside or over the vacancy, rather than in it. The state at 1.1 Å isn't the lowest that was found. A structure with the guest over 2.4 Å from the site lies 0.23 eV lower, in rev-vdW-DF2 on the structures' mesh, and such structures weren't sought for themselves.", "rev-vdW-DF2": 3.85, "RPBE": 4.37, "BEEF-vdW": 4.18, "r²SCAN+rVV10": 4.36}, {"member": "Cl", "note": "At 1.1 Å the guest lies 1.3 Å off the site, beside or over the vacancy, rather than in it. At 4.6 Å the guest lies 1.0 Å off the site, beside or over the vacancy, rather than in it. The state at 1.1 Å isn't the lowest that was found. A structure with the guest over 2.4 Å from the site lies 3.42 eV lower, in rev-vdW-DF2 on the structures' mesh, and such structures weren't sought for themselves.", "rev-vdW-DF2": 5.21, "RPBE": 5.76, "BEEF-vdW": 5.61, "r²SCAN+rVV10": 5.76}, {"member": "Sc"}, {"member": "Ti"}, {"member": "Cu", "note": "At 4.6 Å the guest lies 1.0 Å off the site, beside or over the vacancy, rather than in it.", "rev-vdW-DF2": 3.88, "RPBE": 3.73, "BEEF-vdW": 3.92, "r²SCAN+rVV10": 4.17}, {"member": "Zn", "note": "At 1.1 Å the guest lies 1.4 Å off the site, beside or over the vacancy, rather than in it. At 4.6 Å the guest lies 1.3 Å off the site, beside or over the vacancy, rather than in it. The state at 4.3 Å wasn't fully relaxed, and has a force of 0.09 eV/Å.", "rev-vdW-DF2": 4.01, "RPBE": 3.88, "BEEF-vdW": 4.08, "r²SCAN+rVV10": 4.26}, {"member": "Ge", "note": "At 1.1 Å the guest lies 1.2 Å off the site, beside or over the vacancy, rather than in it. The state at 1.1 Å isn't the lowest that was found. A structure with one of the film's atoms moved by over 1.5 Å lies 0.14 eV lower, in rev-vdW-DF2 on the structures' mesh, and such structures weren't sought for themselves. The state at 4.6 Å isn't the lowest that was found. A structure with one of the film's atoms moved by over 1.5 Å lies 0.56 eV lower, in rev-vdW-DF2 on the structures' mesh, and such structures weren't sought for themselves.", "rev-vdW-DF2": 4.5, "RPBE": 4.43, "BEEF-vdW": 4.61, "r²SCAN+rVV10": 5.04}, {"member": "As", "note": "At 1.1 Å the guest lies 0.8 Å off the site, beside or over the vacancy, rather than in it. The state at 1.1 Å isn't the lowest that was found. A structure with one of the film's atoms moved by over 1.5 Å lies 0.43 eV lower, in rev-vdW-DF2 on the structures' mesh, and such structures weren't sought for themselves. The state at 4.6 Å isn't the lowest that was found. A structure with one of the film's atoms moved by over 1.5 Å lies 0.32 eV lower, in rev-vdW-DF2 on the structures' mesh, and such structures weren't sought for themselves.", "rev-vdW-DF2": 3.39, "RPBE": 3.8, "BEEF-vdW": 3.62, "r²SCAN+rVV10": 3.97}, {"member": "Br", "note": "At 4.6 Å the guest lies 1.1 Å off the site, beside or over the vacancy, rather than in it. The state at 4.3 Å isn't the lowest that was found. A structure with one of the film's atoms moved by over 1.5 Å lies 0.05 eV lower, in rev-vdW-DF2 on the structures' mesh, and such structures weren't sought for themselves. The state at 4.6 Å has one of the film's atoms 1.2 Å off its site, so its energy includes that rearrangement.", "rev-vdW-DF2": 5.19, "RPBE": 5.79, "BEEF-vdW": 5.65, "r²SCAN+rVV10": 5.77}, {"member": "Mo", "rev-vdW-DF2": 1.87, "RPBE": 1.76, "BEEF-vdW": 1.75, "r²SCAN+rVV10": 2.0}, {"member": "Ru", "rev-vdW-DF2": 2.69, "RPBE": 2.49, "BEEF-vdW": 2.52, "r²SCAN+rVV10": 2.86}, {"member": "Rh", "rev-vdW-DF2": 2.45, "RPBE": 2.26, "BEEF-vdW": 2.36, "r²SCAN+rVV10": 2.63}, {"member": "Pd", "rev-vdW-DF2": 2.91, "RPBE": 2.76, "BEEF-vdW": 2.97, "r²SCAN+rVV10": 3.14}, {"member": "Sb", "note": "At 1.1 Å the guest lies 2.0 Å off the site, beside or over the vacancy, rather than in it. The state at 4.6 Å isn't the lowest that was found. A structure with one of the film's atoms moved by over 1.5 Å lies 0.51 eV lower, in rev-vdW-DF2 on the structures' mesh, and such structures weren't sought for themselves.", "rev-vdW-DF2": 3.38, "RPBE": 3.79, "BEEF-vdW": 3.64, "r²SCAN+rVV10": 3.92}, {"member": "I", "note": "At 4.6 Å the guest lies 1.0 Å off the site, beside or over the vacancy, rather than in it. The state at 4.6 Å has one of the film's atoms 1.2 Å off its site, so its energy includes that rearrangement.", "rev-vdW-DF2": 5.4, "RPBE": 6.03, "BEEF-vdW": 5.87, "r²SCAN+rVV10": 6.02}, {"member": "Hf"}, {"member": "Ta", "rev-vdW-DF2": 1.1, "RPBE": 1.01, "BEEF-vdW": 1.01, "r²SCAN+rVV10": 1.11}, {"member": "W", "rev-vdW-DF2": 2.39, "RPBE": 2.28, "BEEF-vdW": 2.28, "r²SCAN+rVV10": 2.56}, {"member": "Ir", "rev-vdW-DF2": 2.84, "RPBE": 2.62, "BEEF-vdW": 2.72, "r²SCAN+rVV10": 2.99}, {"member": "Pt", "note": "At 4.6 Å the guest lies 1.0 Å off the site, beside or over the vacancy, rather than in it.", "rev-vdW-DF2": 2.75, "RPBE": 2.56, "BEEF-vdW": 2.78, "r²SCAN+rVV10": 2.89}]}, {"quantity": "the energy at the outer site over that at the inner, in eV", "methods_and_checks": ["Plane-wave PAW DFT in VASP 6.6.1, with its usual datasets at 450 eV. rev-vdW-DF2 made the structures, from the proposals of the learned potential PET-MAD. RPBE, BEEF-vdW and r²SCAN+rVV10 are single points on those, with all lengths scaled to each one's own lattice. The face is an ideal one, in a small cell with no other defect, and energies are electronic unless they say otherwise. The outer site is that element's outermost, and the inner one the deepest that was calculated on the same sublattice, each with its depth under the face's outermost atoms. B, C, N, O, P, S, the halogens, Ga, As, In and Sb are counted from their hydrides less H2, H from H2, Mn from its free atom, and the rest from their solids. Our check against measurements, mostly quoted ones, had only lone atoms in pure metals, with no halogen and only two on a lattice site. It added the interstitials' zero-point energies. For the deepest H's energy against the enthalpy of solution in the bulk, in 14 cases (H), rev-vdW-DF2 was off by a mean 0.11 eV (24% of their mean size), and by 21% in the changes between them, which met our mark. The first figure is 42% in RPBE, 52% in BEEF-vdW and 23% in r²SCAN+rVV10. For the face's state against the deepest, beside the enthalpy of segregation, in 15 cases (C, S, Si and H), rev-vdW-DF2 was off by a mean 0.29 eV (23% of their mean size), and by 56% in the changes between them, which missed our mark. The first figure is 25% in RPBE, 25% in BEEF-vdW and 30% in r²SCAN+rVV10. Those on a lattice site were off by 0.70 eV (50%) and 0.75 eV (79%), against measurements that we had marked beforehand as weak."], "members": [{"member": "H", "note": "At 1.1 Å the guest lies 1.8 Å off the site, at the side of the vacancy, whose own cost these energies include. At 4.6 Å the guest lies 1.9 Å off the site, at the side of the vacancy, whose own cost these energies include. The state at 1.1 Å isn't the lowest that was found. A structure with the guest over 2.4 Å from the site lies 0.90 eV lower, in rev-vdW-DF2 on the structures' mesh, and such structures weren't sought for themselves.", "RPBE": -0.42, "BEEF-vdW": -0.57, "r²SCAN+rVV10": -0.42}, {"member": "B", "note": "At 1.1 Å the guest lies 2.1 Å off the site, beside or over the vacancy, rather than in it. At 4.6 Å the guest lies 1.2 Å off the site, beside or over the vacancy, rather than in it. The state at 1.1 Å isn't the lowest that was found. A structure with one of the film's atoms moved by over 1.5 Å lies 1.50 eV lower, in rev-vdW-DF2 on the structures' mesh, and such structures weren't sought for themselves. The state at 4.3 Å isn't the lowest that was found. A structure with one of the film's atoms moved by over 1.5 Å lies 0.12 eV lower, in rev-vdW-DF2 on the structures' mesh, and such structures weren't sought for themselves. The state at 4.6 Å has one of the film's atoms 1.3 Å off its site, so its energy includes that rearrangement. The state at 4.6 Å isn't the lowest that was found. A structure with the guest over 2.4 Å from the site lies 0.49 eV lower, in rev-vdW-DF2 on the structures' mesh, and such structures weren't sought for themselves.", "rev-vdW-DF2": -1.02, "RPBE": -0.95, "BEEF-vdW": -1.04, "r²SCAN+rVV10": -0.97}, {"member": "C", "note": "At 1.1 Å the guest lies 2.3 Å off the site, beside or over the vacancy, rather than in it. At 4.6 Å the guest lies 1.9 Å off the site, beside or over the vacancy, rather than in it. The state at 1.1 Å isn't the lowest that was found. A structure with one of the film's atoms moved by over 1.5 Å lies 0.52 eV lower, in rev-vdW-DF2 on the structures' mesh, and such structures weren't sought for themselves.", "rev-vdW-DF2": -0.73, "RPBE": -0.75, "BEEF-vdW": -0.83, "r²SCAN+rVV10": -0.63}, {"member": "N", "note": "At 1.1 Å the guest lies 2.4 Å off the site, beside or over the vacancy, rather than in it. At 4.6 Å the guest lies 1.8 Å off the site, beside or over the vacancy, rather than in it. The state at 1.1 Å isn't the lowest that was found. A structure with one of the film's atoms moved by over 1.5 Å lies 0.33 eV lower, in rev-vdW-DF2 on the structures' mesh, and such structures weren't sought for themselves.", "rev-vdW-DF2": -1.17, "RPBE": -1.18, "BEEF-vdW": -1.26, "r²SCAN+rVV10": -1.05}, {"member": "O", "note": "At 1.1 Å the guest lies 1.7 Å off the site, beside or over the vacancy, rather than in it. At 4.6 Å the guest lies 1.6 Å off the site, beside or over the vacancy, rather than in it. The state at 1.1 Å isn't the lowest that was found. A structure with the guest over 2.4 Å from the site lies 1.00 eV lower, in rev-vdW-DF2 on the structures' mesh, and such structures weren't sought for themselves.", "rev-vdW-DF2": -0.8, "RPBE": -0.82, "BEEF-vdW": -0.91, "r²SCAN+rVV10": -0.68}, {"member": "F", "note": "At 1.1 Å the guest lies 1.6 Å off the site, beside or over the vacancy, rather than in it. At 4.6 Å the guest lies 1.2 Å off the site, beside or over the vacancy, rather than in it. The state at 1.1 Å isn't the lowest that was found. A structure with the guest over 2.4 Å from the site lies 2.23 eV lower, in rev-vdW-DF2 on the structures' mesh, and such structures weren't sought for themselves.", "rev-vdW-DF2": -0.32, "RPBE": -0.24, "r²SCAN+rVV10": -0.36}, {"member": "Mg", "rev-vdW-DF2": -0.93, "RPBE": -0.82, "BEEF-vdW": -0.9, "r²SCAN+rVV10": -0.88}, {"member": "Al", "note": "The state at 4.6 Å isn't the lowest that was found. A structure with one of the film's atoms moved by over 1.5 Å lies 0.14 eV lower, in rev-vdW-DF2 on the structures' mesh, and such structures weren't sought for themselves.", "rev-vdW-DF2": -1.17, "RPBE": -1.07, "BEEF-vdW": -1.14, "r²SCAN+rVV10": -1.16}, {"member": "Si", "note": "The state at 4.6 Å isn't the lowest that was found. A structure with one of the film's atoms moved by over 1.5 Å lies 0.65 eV lower, in rev-vdW-DF2 on the structures' mesh, and such structures weren't sought for themselves.", "rev-vdW-DF2": -1.26, "RPBE": -1.22, "BEEF-vdW": -1.31, "r²SCAN+rVV10": -1.39}, {"member": "P", "note": "At 1.1 Å the guest lies 1.0 Å off the site, beside or over the vacancy, rather than in it. At 4.6 Å the guest lies 0.8 Å off the site, beside or over the vacancy, rather than in it. The state at 1.1 Å has a whole plane of the film shifted sideways by 0.3 Å, so its energy may depend on the slab's size. The state at 1.1 Å isn't the lowest that was found. A structure with one of the film's atoms moved by over 1.5 Å lies 0.59 eV lower, in rev-vdW-DF2 on the structures' mesh, and such structures weren't sought for themselves. The state at 4.6 Å isn't the lowest that was found. A structure with one of the film's atoms moved by over 1.5 Å lies 0.27 eV lower, in rev-vdW-DF2 on the structures' mesh, and such structures weren't sought for themselves.", "rev-vdW-DF2": -0.87, "RPBE": -0.82, "BEEF-vdW": -0.89, "r²SCAN+rVV10": -0.9}, {"member": "S", "note": "At 1.1 Å the guest lies 2.3 Å off the site, beside or over the vacancy, rather than in it. At 4.6 Å the guest lies 1.0 Å off the site, beside or over the vacancy, rather than in it. The state at 1.1 Å isn't the lowest that was found. A structure with the guest over 2.4 Å from the site lies 0.23 eV lower, in rev-vdW-DF2 on the structures' mesh, and such structures weren't sought for themselves.", "rev-vdW-DF2": -1.5, "RPBE": -1.59, "BEEF-vdW": -1.67, "r²SCAN+rVV10": -1.61}, {"member": "Cl", "note": "At 1.1 Å the guest lies 1.3 Å off the site, beside or over the vacancy, rather than in it. At 4.6 Å the guest lies 1.0 Å off the site, beside or over the vacancy, rather than in it. The state at 1.1 Å isn't the lowest that was found. A structure with the guest over 2.4 Å from the site lies 3.42 eV lower, in rev-vdW-DF2 on the structures' mesh, and such structures weren't sought for themselves.", "rev-vdW-DF2": 0.32, "RPBE": 0.33, "BEEF-vdW": 0.24}, {"member": "Sc", "rev-vdW-DF2": -0.21, "RPBE": -0.21, "BEEF-vdW": -0.23, "r²SCAN+rVV10": -0.22}, {"member": "Ti", "rev-vdW-DF2": -0.04, "RPBE": -0.02, "BEEF-vdW": -0.04, "r²SCAN+rVV10": -0.03}, {"member": "Cu", "note": "At 4.6 Å the guest lies 1.0 Å off the site, beside or over the vacancy, rather than in it.", "rev-vdW-DF2": -0.83, "RPBE": -0.78, "BEEF-vdW": -0.91, "r²SCAN+rVV10": -0.83}, {"member": "Zn", "note": "At 1.1 Å the guest lies 1.4 Å off the site, beside or over the vacancy, rather than in it. At 4.6 Å the guest lies 1.3 Å off the site, beside or over the vacancy, rather than in it. The state at 4.3 Å wasn't fully relaxed, and has a force of 0.09 eV/Å.", "rev-vdW-DF2": -1.2, "RPBE": -1.13, "BEEF-vdW": -1.3, "r²SCAN+rVV10": -1.08}, {"member": "Ge", "note": "At 1.1 Å the guest lies 1.2 Å off the site, beside or over the vacancy, rather than in it. The state at 1.1 Å isn't the lowest that was found. A structure with one of the film's atoms moved by over 1.5 Å lies 0.14 eV lower, in rev-vdW-DF2 on the structures' mesh, and such structures weren't sought for themselves. The state at 4.6 Å isn't the lowest that was found. A structure with one of the film's atoms moved by over 1.5 Å lies 0.56 eV lower, in rev-vdW-DF2 on the structures' mesh, and such structures weren't sought for themselves.", "rev-vdW-DF2": -1.2, "RPBE": -1.12, "BEEF-vdW": -1.23, "r²SCAN+rVV10": -1.25}, {"member": "As", "note": "At 1.1 Å the guest lies 0.8 Å off the site, beside or over the vacancy, rather than in it. The state at 1.1 Å isn't the lowest that was found. A structure with one of the film's atoms moved by over 1.5 Å lies 0.43 eV lower, in rev-vdW-DF2 on the structures' mesh, and such structures weren't sought for themselves. The state at 4.6 Å isn't the lowest that was found. A structure with one of the film's atoms moved by over 1.5 Å lies 0.32 eV lower, in rev-vdW-DF2 on the structures' mesh, and such structures weren't sought for themselves.", "rev-vdW-DF2": -0.93, "RPBE": -0.86, "BEEF-vdW": -0.95, "r²SCAN+rVV10": -0.86}, {"member": "Mo", "rev-vdW-DF2": -0.57, "BEEF-vdW": -0.56, "r²SCAN+rVV10": -0.62}, {"member": "Ru", "rev-vdW-DF2": -1.4, "RPBE": -1.37, "BEEF-vdW": -1.4, "r²SCAN+rVV10": -1.54}, {"member": "Rh", "rev-vdW-DF2": -1.39, "RPBE": -1.35, "BEEF-vdW": -1.41, "r²SCAN+rVV10": -1.5}, {"member": "Pd", "rev-vdW-DF2": -1.23, "RPBE": -1.16, "BEEF-vdW": -1.29, "r²SCAN+rVV10": -1.24}, {"member": "Sb", "note": "At 1.1 Å the guest lies 2.0 Å off the site, beside or over the vacancy, rather than in it. The state at 4.6 Å isn't the lowest that was found. A structure with one of the film's atoms moved by over 1.5 Å lies 0.51 eV lower, in rev-vdW-DF2 on the structures' mesh, and such structures weren't sought for themselves.", "rev-vdW-DF2": -1.96, "RPBE": -1.98, "BEEF-vdW": -2.1, "r²SCAN+rVV10": -2.16}, {"member": "Hf", "rev-vdW-DF2": -0.01, "RPBE": -0.02, "BEEF-vdW": -0.01, "r²SCAN+rVV10": 0.0}, {"member": "Ta", "rev-vdW-DF2": -0.13, "RPBE": -0.12, "BEEF-vdW": -0.12, "r²SCAN+rVV10": -0.13}, {"member": "W", "rev-vdW-DF2": -0.62, "RPBE": -0.61, "BEEF-vdW": -0.62, "r²SCAN+rVV10": -0.69}, {"member": "Ir", "rev-vdW-DF2": -1.61, "RPBE": -1.59, "BEEF-vdW": -1.63, "r²SCAN+rVV10": -1.77}, {"member": "Pt", "note": "At 4.6 Å the guest lies 1.0 Å off the site, beside or over the vacancy, rather than in it.", "rev-vdW-DF2": -1.35, "RPBE": -1.3, "BEEF-vdW": -1.41, "r²SCAN+rVV10": -1.4}]}]}